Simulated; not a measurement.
{"formula": "MoS2Br12", "space_group": "C2/m", "property": "relaxed structure and formation energy", "method": {"name": "r²SCAN+U+rVV10 (U = 2.7 eV on Mo)", "program": "dft", "known_error": "On oxides and halides with a U in our tests, it missed measured formation enthalpies by 0.03 eV per atom and volumes by 2% on average. Its competing phases and elements may have used any of our builds. Put on one zero, their energies agreed within 0.13 meV per atom in nine of ten, but about one magnetic run in fifty ended in another state."}, "notes": ["The hull is built from a list of measured and predicted phases of these elements, in the same method. Most of those were relaxed by a learned potential and then loosely by DFT, which in a few left the potential's cell as it was.", "The energies of the metals with a U, and of O₂, F₂ and Cl₂, each have a shift that is fitted to measured formation enthalpies.", "A label such as Br1 counts that element's sites, in the structure's order.", "Our list of phases has no other structure of this formula, so none was compared.", "Its gap is called direct or indirect in the zone of the magnetic cell, which is twice as large as the crystal's primitive cell and folds its bands.", "r²SCAN+U+rVV10 can choose the wrong magnetic order, or give one to a crystal that really has none.", "With a U, an order of the d orbitals can distort a crystal far more than it really does."], "caution": "Some of these results are doubtful; see the notes after them.", "values": {"formation_energy_eV_per_atom": -0.216, "energy_above_hull_meV_per_atom": 53, "band_gap_eV": 0.86, "gap_is_direct": false, "least_direct_gap_eV": 0.93, "density_g_per_cm3": 3.44, "volume_Å3_per_atom": 36.05, "magnetic_order": "antiferromagnetic", "kind_of_order_is_decided_in_this_method": false, "net_moment_μB_per_formula_unit": 0.0, "dimensions_of_bonding": 0, "is_polar": false, "nearest_neighbours_Å": {"S–Br": 2.23, "Mo–Br": 2.54}, "neighbours": {"Mo": "6 Br (4 at 2.54 and 2 at 2.59 Å) [MoBr₆ octahedron]", "S": "3 Br (2 at 2.23 and 1 at 2.25 Å)", "Br1": "1 Mo at 2.59 Å and 1 Br at 2.84 Å (Mo–Br–Br 118°)", "Br2": "1 S at 2.25 Å and 1 Br at 2.84 Å (S–Br–Br 180°)", "Br3": "1 Mo at 2.54 Å and 1 Br at 2.93 Å (Mo–Br–Br 116°)", "Br4": "1 S at 2.23 Å and 1 Br at 2.93 Å (S–Br–Br 171°)"}, "lowest_mixture_of_other_formulas": [{"formula": "SBr4", "space_group": "Ama2", "share_of_atoms": 0.667, "formation_energy_eV_per_atom": -0.045, "structure_is_by_analogy": true}, {"formula": "MoBr3", "space_group": "R-3", "share_of_atoms": 0.267, "formation_energy_eV_per_atom": -0.895, "structure_is_by_analogy": true}, {"formula": "Br2", "share_of_atoms": 0.067}], "energy_above_that_mixture_meV_per_atom": 53}, "structure": {"cell": {"a": 12.182, "b": 10.957, "c": 8.119, "beta": 93.8}, "sites": [["Mo", "2a", 0, 0, 0], ["S", "4i", 0.273, 0, 0.3093], ["Br", "4i", 0.2022, 0, 0.92], ["Br", "4i", 0.2411, 0, 0.5796], ["Br", "8j", 0.0551, 0.1621, 0.2132], ["Br", "8j", 0.1138, 0.3427, 0.7201]], "relaxed_in": "r²SCAN+U+rVV10 (U = 2.7 eV on Mo)", "before_relaxation": {"source": "a calculated one, made by putting other elements into a structure from the Materials Project or the Crystallography Open Database and relaxing it with the learned potential PET-OMat", "space_group": "R-3m", "cell": {"a": 11.56, "c": 17.615}, "sites": [["Mo", "3a", 0, 0, 0], ["S", "6c", 0, 0, 0.2919], ["Br", "18h", 0.1023, 0.8977, 0.0856], ["Br", "18h", 0.1036, 0.8964, 0.6546]]}}, "notes_on_the_results": {"notes": ["DFT reaches this structure both by itself and after a learned potential has taken the relaxation's first steps. No distortion of lower symmetry was looked for, except any that an order of spins or orbitals brings, so the crystal may be unstable against one.", "The crystal's relaxation began in space group R-3m with 15 atoms in the primitive cell, and didn't keep that symmetry.", "The strongest bonds, judged by their lengths, form separate MoS₂Br₁₂ groups, and the shortest contact between those is Br–Br at 2.93 Å.", "The formation energy is relative to Mo's fitted energy, orthorhombic S₈ and solid Br₂.", "The magnetic order is undecided, since the lowest states are too close to rank with confidence. The spins lie 8.1 Å or more apart and hardly couple, so they would be paramagnetic at all but the lowest temperatures.", "The gap depends on the order: in r²SCAN+U+rVV10 and on the same k-points, another state, with a net moment of 2.0 μB per formula unit, has a gap that is 0.09 eV narrower.", "Occupations of the d shells' natural orbitals, out of 1 for each spin, with U = 2.7 eV on Mo: Mo, majority 0.98 × 2, 0.50, 0.45, 0.36 and minority 0.40, 0.39, 0.19, 0.14 × 2.", "The electrons with a U may settle in several states, and this is the lowest that a search found in this cell. The orbitals with a U have less symmetry than the starting structure, and the atoms were free to follow.", "The gap in r²SCAN+U+rVV10 may be too narrow, but a U on Mo or W can also open a gap in a crystal that is really a metal."]}, "run_times": {"relaxation_and_ground_state": ["r²SCAN+U+rVV10 single point, 2 runs (15 atoms, 3×3×3 k-mesh, spin-polarised): 77 to 83 s each on 4 vCPUs (Intel Xeon).", "r²SCAN+U+rVV10 search for the lowest filling of the orbitals, 5 runs (spin-polarised, light settings): from 2.9 min (30 atoms, 4 k-points) to 10 min (15 atoms, 4 k-points) on 4 vCPUs (Intel Xeon), summing to 33 min.", "r²SCAN+U+rVV10 single point, 9 runs (15 atoms): from 19 s (36 k-points, light settings) to 75 s (3×3×3 k-mesh, spin-polarised) on 4 vCPUs (Intel Xeon), summing to 6.7 min.", "r²SCAN+U+rVV10 single point, 19 runs (spin-polarised): from 5 s (15 atoms, 24 k-points) to 39 s (30 atoms, 24 k-points, light settings) on 16 vCPUs, summing to 6.2 min.", "r²SCAN+U+rVV10 relaxation, 9 runs (spin-polarised): from 14 s (15 atoms, 24 k-points, 2 steps) to 1.7 min (15 atoms, 3×3×3 k-mesh, 14 steps) on 16 vCPUs, summing to 6.6 min.", "r²SCAN+U+rVV10 single point with band energies, 2 runs (30 atoms, 48 k-points, spin-polarised): 53 s (bands at 16 k-points) and 86 s (bands at 51 k-points) on 16 vCPUs (Intel Xeon).", "Together these used 6.8 vCPU-hours."]}}